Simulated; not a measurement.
{"formula": "AgNb2PS10", "space_group": "C2/c", "property": "point defect", "of": {"defect": "P vacancy"}, "method": {"name": "r²SCAN+rVV10 supercell at one k-point, searched from several starting structures in PBEsol, corrected for its size, and set against HSE06's band edges", "program": "VASP 6.6.1, with our DFT code for the band edges and the permittivity, and pydefect 0.10.1 for the correction"}, "notes": ["Charges from +3 to −1 were calculated, in a supercell of 112 atoms whose images lie 12.7 Å apart. There, at one mean-value k-point, away from Γ, VASP relaxed 16 defect structures with PBEsol, and then, with r²SCAN+rVV10, the best at each charge that the defect held. A relaxation stops, often at its first step in the second functional, once it is predicted to gain under 4 meV more in the first or 8 meV in the second, and that gain is counted. One that runs out of steps may have up to 50 meV left. The size correction (after Kumagai and Oba) uses a static permittivity of 6.0 to 10.8 by axis.", "Only the nearest neighbours are listed, so longer bonds may be left out.", "The remaining notes are on the crystal's structure and ground state.", "r²SCAN+rVV10 puts Cu's and Ag's filled d levels too high, so such a compound's gap is typically 0.6 to 1.1 eV too narrow, and can close."], "caution": "Some of these results are doubtful; see the notes after them.", "structure": {"cell": {"a": 24.162, "b": 7.727, "c": 12.95, "beta": 95.42}, "sites": [["Ag", "8f", 0.055, 0.0227, 0.0871], ["Nb", "8f", 0.1375, 0.4348, 0.2127], ["Nb", "8f", 0.1397, 0.4443, 0.5045], ["P", "8f", 0.0966, 0.109, 0.3605], ["S", "8f", 0.0418, 0.0842, 0.8748], ["S", "8f", 0.0626, 0.3836, 0.0646], ["S", "8f", 0.0647, 0.3572, 0.3483], ["S", "8f", 0.0656, 0.3709, 0.6262], ["S", "8f", 0.1364, 0.0913, 0.2268], ["S", "8f", 0.1522, 0.1144, 0.4895], ["S", "8f", 0.156, 0.344, 0.8586], ["S", "8f", 0.2106, 0.3582, 0.0987], ["S", "8f", 0.2105, 0.452, 0.3709], ["S", "8f", 0.2141, 0.3914, 0.6447]], "relaxed_in": "r²SCAN+rVV10", "starting_structure": "a calculated one from the Materials Project"}, "values": {"stable_charges": null, "transition_levels": null, "formation_energy_with_fermi_level_at_valence_band_top_eV": null, "formation_energy_with_fermi_level_in_mid_gap_eV": null}, "ground_state": {"method": "r²SCAN+rVV10", "program": "our DFT code", "energy_above_hull_meV_per_atom": 0, "magnetic_order": "none"}, "notes_on_the_results": {"notes": ["The band edges are HSE06's, by our DFT code, 2.2 eV apart. Aligned by the mean electrostatic potential, HSE06's valence-band top lies 0.38 eV below r²SCAN+rVV10's, and its conduction-band bottom 0.32 eV above r²SCAN+rVV10's, whose gap is 1.54 eV with the supercell's settings. Unless it is said below, a deep level stays put while those edges move, so its depth changes by that edge's shift.", "The defect's levels aren't settled, since the perfect crystal itself gains by the distortion that the defect sets off.", "What follows is what came out all the same, and none of it is settled. Started from the distortion around one of the defect's states, the perfect supercell falls by 0.12 eV in PBEsol, and each state's energy may hold a gain of that kind. As the Fermi level rises through the gap, the defect's charge goes from 0 to −1. (0/−1) lies 0.33 eV above the valence-band top and 1.91 eV below the conduction-band bottom. At a charge of 0 the hole has a wide orbital made of the band's own states, so that hole's energy is counted from the valence-band top, and moves with it from r²SCAN to HSE06. But one of the defect's orbitals is on the border between those that move with their band edge and those that don't, which leaves its acceptor level (between 0.33 and 0.71 eV above the valence-band top) and its deepest level (between 0.33 and 0.71 eV from the nearer band edge) unsettled.", "At a charge of 0, with one unpaired electron and 57% of the atoms' spin on two Nb and one S, one Ag atom nearby moves 2.3 Å towards the site, and then has 3 S at 2.42 to 2.87 Å, while one other Ag atom moves 1.2 Å, and 4 atoms have between them formed 2 S–S bonds of 2.04 to 2.10 Å. At a charge of −1, one Ag atom nearby moves 2.3 Å towards the site, and then has 3 S at 2.42 to 2.86 Å, and 4 atoms have between them formed 2 S–S bonds of 2.08 Å.", "Formation energy, not settled: 1.04 eV with the Fermi level in mid-gap (1.84 eV at the valence-band top and −0.08 eV at the conduction-band bottom), under the conditions of growth that favour the defect most, with a chemical potential, counted from the element at 0 K, of −1.19 eV for P, in equilibrium with elemental S, solid NbS₃ from the Materials Project and solid AgS₂ (structure by analogy). Under the conditions that favour it least, it costs 0.67 eV more. Where the energy is below zero, the defect would form until it had moved the Fermi level.", "At a charge of 0 the defect can capture an electron from the conduction-band bottom, which frees 1.91 eV. Its luminescence isn't settled, since its level (0/−1) turns on whether one of its orbitals moves with a band edge, which is in doubt, so these numbers are only for information. The atoms then move, by 2.6 amu^½ Å in mass-weighted distance, and give 0.17 eV to phonons, so the emission peaks at 1.74 eV. Of that relaxation, 0.04 eV is the correction for the cell's size, mostly for the ions' polarisation beyond it. The motion and its forces are only those within the cell. By the forces that set off that motion, the phonons' mean energy is 29 meV, and so the Huang–Rhys factor is 5.8. That makes the band 0.17 eV wide at half its height in the cold, and 0.23 eV at 300 K. The two states' parabolas cross 4.5 eV up, which is the classical barrier to capture without light. Any error in HSE06's gap passes into these energies."], "on_the_method": {"known_error": "This sort of defect wasn't checked systematically, but donors' levels deeper than 0.1 eV were 0.4 eV from measured ones on average, and anion vacancies' 0.6 eV; formation energies were 0.5 eV off for Schottky and Frenkel pairs, nearly all in halides, and a like calculation of neutral oxygen vacancies was 0.8 eV off."}}, "run_times": {"this_property": ["Our DFT code, r²SCAN single point, 2 runs (56 atoms): 13 s (10 k-points) and 27 s (36 k-points) on 16 vCPUs (AMD EPYC).", "Our DFT code, r²SCAN single point with band energies, 2 runs (56 atoms, 10 k-points): 21 s (bands at 7 k-points) and 26 s (bands at 19 k-points) on 16 vCPUs (AMD EPYC).", "Our DFT code, HSE06 single point with band energies (56 atoms, 6 k-points, bands at 2 k-points): 11 min on 32 vCPUs (AMD EPYC).", "Our DFT code, r²SCAN single point with band energies (56 atoms, 16 k-points, bands at 4 k-points): 21 s on 16 vCPUs (AMD EPYC).", "Our DFT code, r²SCAN DFPT Γ-point phonons, permittivity and Born charges with their ground state (56 atoms, 15 k-points, further k-points of its own for the field's response): 9.3 min on 16 vCPUs (AMD EPYC).", "pydefect, finite-size charge corrections, 17 runs: 2 to 3 s each on 4 vCPUs (AMD EPYC), summing to 37 s.", "Its runs, timed or not, include those on the perfect crystal, and any on an element, but not those behind its hull of competing phases."]}}